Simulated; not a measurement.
{"formula": "FeCoAl12", "space_group": "Amm2", "property": "optical response and colour of a metal", "method": {"name": "r²SCAN", "program": "dft", "known_error": "In our tests on 21 metals, its reflectance near 633 nm missed the measured one by 4 percentage points in the median, but by 19 to 28 in copper, TiN and AuAl₂, and in an earlier test by 38 in VN."}, "notes": ["The spectrum is that of independent particles, without local fields or spin–orbit coupling. The free electrons' damping isn't calculated, but taken as 0.1 eV. The transitions between bands are smeared by 0.1 eV, and their lifetimes, which would smooth peaks and dips, are left out.", "A reflectance is a flat surface's at normal incidence, and the colour is that of its mirror reflection in daylight. They and ε are means over polarisations. The film is free-standing and has that mean ε, and the sunlight is AM1.5G. The sphere is far smaller than the wavelength, and a value for a range is a mean over photon energy. The dip is the lowest clear local minimum from 390 to 750 nm, and its place is only rough.", "The lowest plasmon is taken as the first energy at which ε₁ rises through zero with an ε₂ under 2, or under 5 if that zero is sharp. The strongest peak of energy loss can lie far higher. Over 8 eV ε₁ often grazes zero, so the plasmon can be many eV wide, and another zero could have counted. Its energy hasn't been tested against measurement.", "The remaining notes are on the crystal's structure and ground state.", "r²SCAN puts the magnetic metals Cr, Fe and Co too low in energy beside many of their compounds, so one that has been made can seem unstable, most of all where that element is among its competing phases."], "values": {"unscreened_plasma_energy_of_free_electrons_eV": 3.57, "least_unscreened_plasma_energy_over_polarisations_eV": 2.95, "polarisation_of_plasmon_and_onset": "along a", "lowest_plasmon_eV": 17.42, "interband_onset_eV": null, "reflectance_percent": {"450 nm": 65, "550 nm": 65, "633 nm": 67, "650 nm": 67}, "permittivity_at_633_nm": {"ε1": -5.0, "ε2": 41}, "dip_in_reflectance": {"wavelength_nm": 490, "reflectance_percent": 64}, "interband_ε2": {"0.5 eV": 95, "0.75 eV": 60, "1 eV": 49, "1.25 eV": 49, "1.5 eV": 51, "2 eV": 40, "3 eV": 32, "5 eV": 6.6}, "plasmonic_quality_−ε1/ε2_at_633_nm": 0.12, "colour_CIELAB": {"L*": 84, "a*": 1, "b*": 1, "C*": 2}, "sunlight_absorbed_by_an_opaque_piece_percent": 33, "daylight_through_a_10_nm_film_percent": 11, "width_of_hyperbolic_range_eV": 0.0, "absorption_of_a_small_sphere_in_water_um2_per_um3": {"400 to 700 nm": 7.6, "700 to 1350 nm": 2.6}, "mean_interband_ε2_from_800_to_2500_nm": 58}, "structure": {"cell": {"a": 8.677, "b": 7.371, "c": 6.412}, "sites": [["Fe", "2a", 0, 0, 0], ["Co", "2b", 0.5, 0, 0.0762], ["Al", "4c", 0.1515, 0, 0.6866], ["Al", "4c", 0.3481, 0, 0.392], ["Al", "4d", 0, 0.1808, 0.3318], ["Al", "4e", 0.5, 0.1816, 0.745], ["Al", "8f", 0.2499, 0.1779, 0.0378]], "relaxed_in": "r²SCAN", "starting_structure": "a guess, made by putting other elements into another crystal's structure, and relaxing or resizing it with learned potentials"}, "ground_state": {"method": "r²SCAN", "program": "dft", "energy_above_hull_meV_per_atom": 31, "magnetic_order": "none"}, "notes_on_the_results": {"notes": ["The free electrons' plasma energy is 3.57 eV (3.9 along a, 2.9 along b and 3.8 along c). The plasmon is given for light polarised along a, where the crystal conducts best. That polarisation's ε₁ first rises through zero at 1.05 eV, but with an ε₂ of 53 that is too damped to count as a plasmon. The lowest zero that is sharp, or has little loss, is the plasmon at 17.42 eV.", "For light polarised along a, the ε₂ of the transitions between bands is already over 1 at 0.3 eV, the lowest energy that is looked at, so no onset is given. A clear window, in which it stays under 1 just above the plasmon, is looked for only where the plasmon lies under 5 eV.", "At 633 nm, by axis, ε is −8.6 + 45i along a, 1.7 + 44i along b and −8.3 + 35i along c. Depending on the polarisation, it reflects 69% along a, 65% along b and 66% along c, a contrast of 4 points.", "The absorption of a small sphere of it in water has no strong, clear peak between 0.5 and 5 eV, but rises to 40 μm² per μm³ by 5 eV. The sphere's plasmon needs ε₁ near −3.5 and a small ε₂.", "From 1.32 eV to 2.64 eV, ε₁ is negative for one polarisation and positive for another, and that is the widest of several such stretches. But to count as hyperbolic it has to be larger in size than ε₂ in both, and no such range is 0.05 eV wide. Within that stretch it comes nearest at 1.73 eV, where ε is −1.6 + 52i along a, 9.4 + 53i along b and −7.6 + 45i along c."]}, "run_times": {"this_property": ["r²SCAN single point with independent-particle optics (14 atoms, 294 k-points, 73 empty bands): 16 min on 4 vCPUs (AMD EPYC)."]}}